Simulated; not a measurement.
{"material": "amorphous Mg₀.₆Ga₀.₄O₁.₂ on monolayer WSe₂", "family": "amorphous insulators on monolayer channels", "design": {"channel": "WSe2", "host": "Mg", "guest": "Ga", "share": 0.4, "nitrogen": 0}, "what": "one periodic stack of amorphous Mg₀.₆Ga₀.₄O₁.₂ and monolayer WSe₂, with two interfaces", "formula": "Ga28Mg42W12H8O88Se24", "method": "A stack is periodic, with one perfect trigonal prismatic sheet of 12 formula units between the two faces of a film of the insulator. The film was melted and quenched alone by the learned potential PET-MAD, with every mass set to 25 u, and four hydrogens on each face, which extra anions balance (two H₂O in an oxide). Restraints kept it within 21 Å, the anions apart, and each hydrogen on an anion near its face. That potential, with D3's dispersion, laid the sheet on the film and set the stack's height. Then r²SCAN+rVV10 relaxed its atoms for up to about eight steps at Γ, and r²SCAN at one other k-point lined up the sheet and the film's middle by the potentials at their atoms. The insulator's edges are medians over 6 cells of the glass alone, which PET-MAD quenched and r²SCAN relaxed. They are from PBE0 with 1/ε∞ of exact exchange, in one snapshot of PET-MAD's zero-point and 300 K vibrations. The sheet is cut from the 2H crystal, as r²SCAN+rVV10 relaxes that. Its edges are the free sheet's in HSE06, each moved as spin–orbit coupling moves r²SCAN's. The code is our DFT code, but for the crystal, the spin–orbit shifts and the glass's ε∞, which are VASP's.", "check_against_measurements": {"summary": "This method failed its check, against 20 barriers for holes by photoemission on MoS₂ and WS₂ of one or more layers. A change of insulator was 1.31 eV off (root mean square), where 0.5 was allowed and predicting no change gives 1.28. The values were 1.0 eV off, and the worst, one each of TiO₂ and ZnO, 2.5 eV. Three changes of channel on silica were 0.95 eV off, against 0.57. Six conduction edges by internal photoemission were from 0.4 eV too low to 1.4 eV too high. These figures are from before hydrogen was tethered to the anions in the melt. The channel's gap, which the barrier for electrons subtracts, is unchecked, as are the density, the permittivity and the bonds.", "properties": {}}, "caveats": ["The barriers rest on the dipoles of the film's faces, which the potential and the assumed amount of hydrogen set, and the standard errors leave that out. The potential feels no long-range field, and nothing keeps a film unpolarised. So a stack's barriers are for the film's middle, between faces whose own can differ by 2 eV. An insulator that is grown on a sheet may meet it quite differently, and its screening of the sheet's gap isn't included.", "A stack has a gap if r²SCAN gives it over 0.3 eV at its one k-point. The others are averaged in, and the mean is unsound if they are the majority.", "By our own rule, a cell is partly crystallised if its cations' strongest Bragg peak is over half a perfect crystal's. Glassy ones have 0.15 to 0.4 of it, and some lie between.", "The hybrid's gaps of these glasses can miss those of real films by about 2 eV either way. Silica's is 9.9 eV against a measured 8.9 (Afanas'ev and Stesmans, 2000).", "The quick quench leaves defects in some films, such as molecules of water, or silicon with under four anions."], "this_stack": {"electron_barrier_ev": 1.437, "hole_barrier_ev": 2.115, "r2scan_gap_at_one_k_point_ev": 2.154}, "mean_of_all_stacks": {"electron_barrier_ev": 1.12, "hole_barrier_ev": 2.432, "percent_with_a_gap": 100.0}, "partly_crystallised": false, "strongest_bragg_peak_of_the_cations": 0.251, "closest_pair_across_without_hydrogen": {"atoms": "Se–O", "angstrom": 3.0}, "hydrogens_on_no_anion": 0, "oxygens_with_two_or_more_hydrogens": 0, "quench_ps": 15.3, "structure_from_learned_potential": {"lattice_angstrom": [[11.424, 0.0, 0.0], [-5.712, 9.894, 0.0], [0.0, 0.0, 25.573]], "sites_fractional": [["W", 0.1781, 0.7148, 0.0707], ["Se", 0.8445, 0.3811, 0.0054], ["Se", 0.8425, 0.38, 0.135], ["W", 0.3435, 0.046, 0.0698], ["Se", 0.0115, 0.7131, 0.0047], ["Se", 0.0109, 0.7142, 0.1346], ["W", 0.1778, 0.2138, 0.0698], ["Se", 0.8433, 0.8799, 0.0046], ["Se", 0.8409, 0.8774, 0.1331], ["W", 0.3441, 0.5477, 0.0702], ["Se", 0.0095, 0.2142, 0.0061], ["Se", 0.0103, 0.2151, 0.134], ["W", 0.5095, 0.88, 0.0699], ["Se", 0.1775, 0.5494, 0.0061], ["Se", 0.178, 0.5476, 0.1358], ["W", 0.5094, 0.3796, 0.0696], ["Se", 0.177, 0.0466, 0.0044], ["Se", 0.177, 0.0466, 0.1344], ["W", 0.6744, 0.7121, 0.0691], ["Se", 0.3429, 0.3804, 0.0048], ["Se", 0.3435, 0.3801, 0.1348], ["W", 0.8419, 0.0464, 0.0698], ["Se", 0.5089, 0.7134, 0.0042], ["Se", 0.5102, 0.7142, 0.1349], ["W", 0.6758, 0.2131, 0.0698], ["Se", 0.3427, 0.8792, 0.0047], ["Se", 0.345, 0.8814, 0.1357], ["W", 0.8437, 0.5476, 0.0699], ["Se", 0.5096, 0.2127, 0.0046], ["Se", 0.5094, 0.2132, 0.1348], ["W", 0.0108, 0.8796, 0.0692], ["Se", 0.6769, 0.5462, 0.0042], ["Se", 0.6754, 0.5465, 0.1344], ["W", 0.0111, 0.3827, 0.0704], ["Se", 0.676, 0.0459, 0.0048], ["Se", 0.6763, 0.0472, 0.1347], ["O", 0.3677, 0.7899, 0.2938], ["O", 0.1869, 0.6956, 0.665], ["O", 0.3881, 0.1619, 0.7719], ["Mg", 0.0119, 0.9864, 0.8407], ["O", 0.4158, 0.9876, 0.8601], ["Mg", 0.6522, 0.0216, 0.4182], ["Ga", 0.5857, 0.2568, 0.318], ["Mg", 0.8993, 0.5404, 0.3213], ["Mg", 0.4388, 0.8147, 0.5169], ["Mg", 0.3298, 0.0719, 0.5587], ["O", 0.1271, 0.3917, 0.9047], ["O", 0.8138, 0.0782, 0.6062], ["O", 0.7168, 0.7438, 0.6405], ["Ga", 0.2171, 0.6073, 0.3032], ["O", 0.2639, 0.6017, 0.3743], ["O", 0.8636, 0.6275, 0.251], ["O", 0.8902, 0.1681, 0.4061], ["O", 0.6987, 0.8982, 0.4695], ["O", 0.6761, 0.6226, 0.5254], ["Ga", 0.4261, 0.4107, 0.279], ["Ga", 0.425, 0.7387, 0.3999], ["Ga", 0.6139, 0.1691, 0.5235], ["O", 0.8252, 0.8348, 0.8488], ["Mg", 0.4846, 0.8676, 0.7379], ["Mg", 0.517, 0.3528, 0.7945], ["Ga", 0.3123, 0.4554, 0.4743], ["O", 0.0273, 0.4493, 0.5987], ["Ga", 0.9759, 0.0948, 0.3677], ["O", 0.1687, 0.0777, 0.5766], ["Mg", 0.0479, 0.8966, 0.5479], ["O", 0.9862, 0.14, 0.5034], ["O", 0.5674, 0.0012, 0.5506], ["O", 0.1614, 0.4276, 0.2932], ["O", 0.5047, 0.5864, 0.2544], ["O", 0.1713, 0.6896, 0.8681], ["O", 0.7562, 0.2226, 0.8878], ["O", 0.3835, 0.0125, 0.6242], ["Mg", 0.6035, 0.0654, 0.8449], ["O", 0.1918, 0.9312, 0.3779], ["Mg", 0.1038, 0.2354, 0.2711], ["O", 0.424, 0.0924, 0.3039], ["O", 0.4153, 0.6749, 0.73], ["Mg", 0.8415, 0.2453, 0.3402], ["O", 0.6103, 0.3498, 0.3824], ["O", 0.3079, 0.2408, 0.6726], ["O", 0.7839, 0.3453, 0.289], ["Mg", 0.0828, 0.5284, 0.4154], ["Ga", 0.8055, 0.9764, 0.2646], ["Mg", 0.8458, 0.588, 0.7369], ["O", 0.8923, 0.6983, 0.3553], ["O", 0.7768, 0.8058, 0.2873], ["O", 0.0425, 0.7925, 0.612], ["O", 0.6988, 0.1893, 0.461], ["Ga", 0.3132, 0.9989, 0.807], ["Mg", 0.1144, 0.7064, 0.5097], ["Mg", 0.1495, 0.8007, 0.7217], ["Ga", 0.9929, 0.2684, 0.4625], ["Mg", 0.7659, 0.0942, 0.7417], ["O", 0.7295, 0.3042, 0.5737], ["O", 0.861, 0.2863, 0.7097], ["O", 0.0969, 0.2312, 0.623], ["Ga", 0.1568, 0.5251, 0.8561], ["O", 0.2547, 0.7002, 0.5521], ["Ga", 0.6091, 0.7098, 0.4798], ["Ga", 0.8252, 0.6236, 0.4971], ["Ga", 0.2143, 0.5319, 0.5763], ["O", 0.0294, 0.6254, 0.7611], ["O", 0.5792, 0.8943, 0.8105], ["O", 0.6224, 0.9846, 0.6887], ["O", 0.1323, 0.4301, 0.7097], ["O", 0.1771, 0.9856, 0.7013], ["Ga", 0.8886, 0.765, 0.6501], ["Mg", 0.6784, 0.5939, 0.2523], ["O", 0.9593, 0.0928, 0.8868], ["Ga", 0.7443, 0.3474, 0.4248], ["O", 0.6356, 0.9398, 0.254], ["O", 0.8752, 0.5963, 0.8496], ["O", 0.9805, 0.4146, 0.485], ["Mg", 0.9999, 0.6025, 0.6259], ["O", 0.9195, 0.9299, 0.3952], ["Mg", 0.7464, 0.7766, 0.3668], ["O", 0.6476, 0.1296, 0.352], ["O", 0.4227, 0.6464, 0.4633], ["Mg", 0.2582, 0.1143, 0.3151], ["O", 0.1609, 0.388, 0.4315], ["O", 0.8056, 0.9445, 0.7445], ["Ga", 0.5384, 0.4592, 0.4019], ["Mg", 0.8933, 0.9486, 0.4723], ["Ga", 0.9781, 0.1019, 0.5755], ["O", 0.9844, 0.4013, 0.8281], ["Ga", 0.6971, 0.2775, 0.7288], ["O", 0.4338, 0.4006, 0.4621], ["Mg", 0.5298, 0.7546, 0.284], ["O", 0.5834, 0.3983, 0.2771], ["O", 0.5815, 0.8148, 0.361], ["Ga", 0.0467, 0.7083, 0.829], ["O", 0.3333, 0.608, 0.8347], ["O", 0.4801, 0.2087, 0.5237], ["O", 0.7258, 0.4478, 0.4771], ["O", 0.3226, 0.8681, 0.7641], ["Mg", 0.3117, 0.3633, 0.6151], ["Mg", 0.2461, 0.8307, 0.6087], ["Mg", 0.2789, 0.9056, 0.4409], ["Mg", 0.5488, 0.401, 0.5186], ["O", 0.6091, 0.6473, 0.7998], ["Mg", 0.6587, 0.3962, 0.6275], ["O", 0.6896, 0.1788, 0.7867], ["Ga", 0.0214, 0.7977, 0.4044], ["O", 0.3297, 0.5463, 0.6292], ["O", 0.614, 0.4135, 0.8634], ["Ga", 0.5951, 0.6354, 0.5914], ["Mg", 0.0052, 0.44, 0.7536], ["O", 0.8252, 0.557, 0.6581], ["O", 0.4179, 0.4418, 0.3516], ["O", 0.6554, 0.6387, 0.4206], ["Mg", 0.3632, 0.7983, 0.8376], ["Ga", 0.8953, 0.4129, 0.545], ["O", 0.5863, 0.2328, 0.6727], ["Mg", 0.2539, 0.2279, 0.7491], ["Mg", 0.7586, 0.931, 0.6623], ["O", 0.9788, 0.0498, 0.233], ["O", 0.2825, 0.253, 0.2591], ["O", 0.255, 0.418, 0.5408], ["Mg", 0.3829, 0.1166, 0.6893], ["O", 0.1394, 0.937, 0.2734], ["O", 0.4394, 0.8855, 0.4391], ["Mg", 0.2321, 0.3953, 0.3606], ["O", 0.9033, 0.1298, 0.3061], ["Mg", 0.5295, 0.9899, 0.3011], ["Ga", 0.7048, 0.8359, 0.8016], ["Mg", 0.713, 0.9451, 0.5489], ["Mg", 0.9493, 0.8021, 0.289], ["Ga", 0.2667, 0.5918, 0.6877], ["O", 0.9257, 0.7764, 0.7235], ["Mg", 0.9971, 0.3089, 0.6554], ["Ga", 0.9879, 0.9588, 0.7322], ["Ga", 0.4263, 0.5715, 0.7841], ["Mg", 0.7305, 0.6336, 0.8527], ["O", 0.3786, 0.3973, 0.7798], ["O", 0.092, 0.6604, 0.3052], ["Mg", 0.949, 0.2535, 0.8777], ["O", 0.1234, 0.8977, 0.8232], ["O", 0.9368, 0.594, 0.544], ["O", 0.1492, 0.1926, 0.3474], ["Mg", 0.7882, 0.3959, 0.8391], ["O", 0.7066, 0.4197, 0.7665], ["O", 0.222, 0.9047, 0.5172], ["O", 0.1135, 0.7066, 0.4349], ["O", 0.0748, 0.0998, 0.777], ["O", 0.9495, 0.7944, 0.4738], ["Ga", 0.1485, 0.0896, 0.6473], ["O", 0.5555, 0.7493, 0.5529], ["O", 0.887, 0.9193, 0.5508], ["Mg", 0.5839, 0.0695, 0.6288], ["Mg", 0.2354, 0.8558, 0.3124], ["O", 0.8973, 0.4209, 0.3819], ["O", 0.9571, 0.9708, 0.6597], ["O", 0.5234, 0.4477, 0.5964], ["H", 0.1611, 0.9679, 0.2377], ["H", 0.9105, 0.6167, 0.2219], ["H", 0.9926, 0.0099, 0.2023], ["H", 0.7746, 0.3477, 0.2517], ["H", 0.2045, 0.3913, 0.919], ["H", 0.5655, 0.3748, 0.8952], ["H", 0.8819, 0.015, 0.9016], ["H", 0.7336, 0.224, 0.924]]}, "structure_after_r2scan": {"lattice_angstrom": [[11.424, 0.0, 0.0], [-5.712, 9.894, 0.0], [0.0, 0.0, 25.573]], "sites_fractional": [["W", 0.1529, 0.7411, 0.0691], ["Se", 0.8196, 0.4077, 0.0042], ["Se", 0.8187, 0.4075, 0.1347], ["W", 0.3205, 0.0732, 0.0686], ["Se", 0.9864, 0.7406, 0.003], ["Se", 0.9869, 0.7423, 0.1338], ["W", 0.1519, 0.2406, 0.0694], ["Se", 0.8168, 0.9067, 0.0038], ["Se", 0.8153, 0.9032, 0.1335], ["W", 0.3186, 0.5736, 0.0696], ["Se", 0.9828, 0.239, 0.0053], ["Se", 0.9855, 0.2413, 0.135], ["W", 0.4841, 0.9057, 0.0697], ["Se", 0.1521, 0.5743, 0.0043], ["Se", 0.1526, 0.5746, 0.1352], ["W", 0.4853, 0.4055, 0.0698], ["Se", 0.1529, 0.0743, 0.0034], ["Se", 0.1546, 0.0735, 0.133], ["W", 0.6495, 0.7388, 0.0689], ["Se", 0.3199, 0.407, 0.0048], ["Se", 0.3186, 0.4067, 0.1352], ["W", 0.8175, 0.0729, 0.0702], ["Se", 0.4836, 0.7396, 0.0037], ["Se", 0.4845, 0.7395, 0.1352], ["W", 0.6516, 0.2404, 0.0695], ["Se", 0.3191, 0.9061, 0.0032], ["Se", 0.3187, 0.907, 0.135], ["W", 0.82, 0.5748, 0.0689], ["Se", 0.4863, 0.2405, 0.0036], ["Se", 0.4849, 0.239, 0.1352], ["W", 0.985, 0.9067, 0.0682], ["Se", 0.6517, 0.5728, 0.0039], ["Se", 0.6528, 0.5736, 0.1343], ["W", 0.986, 0.4078, 0.0697], ["Se", 0.6508, 0.072, 0.0049], ["Se", 0.6506, 0.0735, 0.1353], ["O", 0.3704, 0.7831, 0.2917], ["O", 0.193, 0.6892, 0.6666], ["O", 0.3957, 0.1572, 0.7729], ["Mg", 0.0196, 0.9844, 0.8415], ["O", 0.4224, 0.984, 0.8623], ["Mg", 0.6571, 0.0158, 0.418], ["Ga", 0.5885, 0.2479, 0.3176], ["Mg", 0.9028, 0.5317, 0.3219], ["Mg", 0.4428, 0.8079, 0.5164], ["Mg", 0.3393, 0.0659, 0.5586], ["O", 0.1341, 0.3925, 0.9088], ["O", 0.8091, 0.0634, 0.6064], ["O", 0.7223, 0.7347, 0.6401], ["Ga", 0.2178, 0.6031, 0.303], ["O", 0.267, 0.5958, 0.3733], ["O", 0.8637, 0.6141, 0.2502], ["O", 0.8948, 0.1622, 0.4054], ["O", 0.7028, 0.8892, 0.4687], ["O", 0.6805, 0.6161, 0.5244], ["Ga", 0.4288, 0.4029, 0.2773], ["Ga", 0.4299, 0.7317, 0.3989], ["Ga", 0.6212, 0.1633, 0.5228], ["O", 0.8318, 0.8339, 0.8515], ["Mg", 0.4928, 0.8647, 0.7401], ["Mg", 0.5257, 0.3479, 0.7963], ["Ga", 0.3161, 0.4478, 0.4738], ["O", 0.0349, 0.4446, 0.5996], ["Ga", 0.9798, 0.088, 0.3671], ["O", 0.1797, 0.0734, 0.5774], ["Mg", 0.0568, 0.8945, 0.5482], ["O", 0.9827, 0.133, 0.5046], ["O", 0.572, 0.994, 0.5489], ["O", 0.1614, 0.423, 0.2921], ["O", 0.5084, 0.5794, 0.2523], ["O", 0.1807, 0.6879, 0.8699], ["O", 0.763, 0.2222, 0.8879], ["O", 0.3935, 0.0075, 0.6245], ["Mg", 0.6098, 0.0611, 0.8457], ["O", 0.1937, 0.924, 0.3768], ["Mg", 0.1058, 0.2315, 0.2699], ["O", 0.425, 0.0831, 0.3026], ["O", 0.4237, 0.6714, 0.7316], ["Mg", 0.8449, 0.2377, 0.3397], ["O", 0.6147, 0.3429, 0.3814], ["O", 0.3127, 0.2344, 0.6732], ["O", 0.7884, 0.3387, 0.2883], ["Mg", 0.0875, 0.5212, 0.4163], ["Ga", 0.8102, 0.9684, 0.2634], ["Mg", 0.852, 0.5822, 0.7366], ["O", 0.8941, 0.6885, 0.3554], ["O", 0.7883, 0.8001, 0.2852], ["O", 0.0492, 0.7869, 0.6119], ["O", 0.7049, 0.1841, 0.4599], ["Ga", 0.3206, 0.9948, 0.8085], ["Mg", 0.1202, 0.7018, 0.5098], ["Mg", 0.1567, 0.7948, 0.7235], ["Ga", 0.9957, 0.2616, 0.4622], ["Mg", 0.7759, 0.0899, 0.7409], ["O", 0.7362, 0.2974, 0.5734], ["O", 0.8707, 0.2845, 0.711], ["O", 0.098, 0.2228, 0.6237], ["Ga", 0.1645, 0.523, 0.8582], ["O", 0.2593, 0.694, 0.5525], ["Ga", 0.6119, 0.7009, 0.4785], ["Ga", 0.8313, 0.6176, 0.4977], ["Ga", 0.2215, 0.5265, 0.5764], ["O", 0.0343, 0.6216, 0.7641], ["O", 0.5831, 0.8862, 0.8138], ["O", 0.6288, 0.9771, 0.6896], ["O", 0.1431, 0.4273, 0.7132], ["O", 0.1835, 0.9785, 0.7017], ["Ga", 0.8955, 0.7598, 0.6501], ["Mg", 0.6824, 0.5878, 0.2539], ["O", 0.9671, 0.0918, 0.8883], ["Ga", 0.7492, 0.3423, 0.4244], ["O", 0.6401, 0.9315, 0.2516], ["O", 0.8854, 0.5972, 0.8559], ["O", 0.9864, 0.4092, 0.4851], ["Mg", 0.0063, 0.5973, 0.626], ["O", 0.9241, 0.9238, 0.3951], ["Mg", 0.7522, 0.7707, 0.3658], ["O", 0.6502, 0.1222, 0.3505], ["O", 0.4254, 0.639, 0.4623], ["Mg", 0.2616, 0.1106, 0.3136], ["O", 0.1645, 0.3798, 0.4309], ["O", 0.812, 0.9379, 0.7458], ["Ga", 0.5414, 0.4517, 0.4004], ["Mg", 0.8978, 0.9419, 0.4725], ["Ga", 0.9762, 0.0944, 0.577], ["O", 0.9913, 0.4, 0.8307], ["Ga", 0.7047, 0.2723, 0.7301], ["O", 0.4379, 0.3933, 0.461], ["Mg", 0.53, 0.7464, 0.2818], ["O", 0.5857, 0.3895, 0.2762], ["O", 0.5842, 0.806, 0.3584], ["Ga", 0.0543, 0.7063, 0.8316], ["O", 0.3404, 0.6017, 0.8368], ["O", 0.4876, 0.2032, 0.5228], ["O", 0.7312, 0.4435, 0.4759], ["O", 0.3292, 0.8632, 0.7661], ["Mg", 0.3173, 0.3549, 0.6146], ["Mg", 0.2534, 0.8254, 0.6105], ["Mg", 0.2841, 0.9007, 0.4399], ["Mg", 0.5537, 0.3942, 0.5175], ["O", 0.6171, 0.6432, 0.8013], ["Mg", 0.6651, 0.3896, 0.6277], ["O", 0.6895, 0.1635, 0.7851], ["Ga", 0.0244, 0.7896, 0.4042], ["O", 0.3334, 0.5374, 0.6301], ["O", 0.6224, 0.4125, 0.8654], ["Ga", 0.6008, 0.6281, 0.5904], ["Mg", 0.0135, 0.4371, 0.7559], ["O", 0.8318, 0.5499, 0.6586], ["O", 0.4195, 0.4321, 0.3499], ["O", 0.6564, 0.6313, 0.4185], ["Mg", 0.3722, 0.7939, 0.8395], ["Ga", 0.9031, 0.4067, 0.5457], ["O", 0.5943, 0.2288, 0.6739], ["Mg", 0.2618, 0.2243, 0.7497], ["Mg", 0.7612, 0.9199, 0.663], ["O", 0.9775, 0.058, 0.2268], ["O", 0.2837, 0.2474, 0.2561], ["O", 0.2606, 0.412, 0.5405], ["Mg", 0.3905, 0.1112, 0.6895], ["O", 0.1409, 0.9336, 0.2717], ["O", 0.4447, 0.8793, 0.4374], ["Mg", 0.235, 0.3905, 0.3594], ["O", 0.9042, 0.1198, 0.306], ["Mg", 0.5346, 0.9818, 0.2998], ["Ga", 0.7109, 0.8316, 0.8031], ["Mg", 0.7149, 0.9347, 0.5481], ["Mg", 0.9572, 0.7871, 0.2885], ["Ga", 0.2757, 0.5877, 0.6889], ["O", 0.9312, 0.7702, 0.7239], ["Mg", 0.0116, 0.3113, 0.6581], ["Ga", 0.9949, 0.9527, 0.7325], ["Ga", 0.434, 0.5668, 0.7856], ["Mg", 0.7386, 0.632, 0.8545], ["O", 0.3868, 0.3924, 0.7817], ["O", 0.0946, 0.6595, 0.3037], ["Mg", 0.9552, 0.2521, 0.8799], ["O", 0.1308, 0.8953, 0.8252], ["O", 0.9424, 0.5872, 0.5442], ["O", 0.1521, 0.1877, 0.3454], ["Mg", 0.7998, 0.4, 0.8427], ["O", 0.7182, 0.415, 0.7695], ["O", 0.2286, 0.9001, 0.516], ["O", 0.1178, 0.6998, 0.4346], ["O", 0.0814, 0.0948, 0.7771], ["O", 0.954, 0.7879, 0.4735], ["Ga", 0.1542, 0.0826, 0.6476], ["O", 0.5579, 0.7405, 0.5528], ["O", 0.8941, 0.9132, 0.5512], ["Mg", 0.5956, 0.0632, 0.6285], ["Mg", 0.2434, 0.856, 0.311], ["O", 0.9029, 0.4139, 0.3816], ["O", 0.9622, 0.964, 0.6601], ["O", 0.5293, 0.4403, 0.5957], ["H", 0.1655, 0.9643, 0.2361], ["H", 0.9075, 0.5923, 0.223], ["H", 0.0038, 0.0091, 0.2035], ["H", 0.7786, 0.3428, 0.2511], ["H", 0.2112, 0.3825, 0.9161], ["H", 0.5729, 0.3744, 0.8972], ["H", 0.8857, 0.0093, 0.898], ["H", 0.7349, 0.2203, 0.9237]]}, "definitions": "The barrier for holes is the channel's valence edge less the insulator's, and that for electrons is the insulator's conduction edge less the channel's. By our own rule, the glass's valence edge passes over one filled level for every 20 anions, which in oxides usually puts it 0.2 to 0.7 eV under the highest, and with nitrogen can put it further. Its conduction edge passes over up to as many empty levels that are spread over fewer than ten atoms.", "run_times": ["r²SCAN and HSE06 on the channel in our DFT code, 2 runs (3 to 12 atoms): 24 to 45 s each on 16 vCPUs (AMD EPYC, Intel Xeon).", "melt, quench and vibrations of the glass with PET-MAD, 6 runs (132 atoms): 2,598 to 3,046 s each on 4 vCPUs (AMD EPYC).", "r²SCAN relaxation of the glass in our DFT code, 6 runs (132 atoms): 172 to 951 s each on 16 vCPUs (AMD EPYC, Intel Xeon).", "levels of the glass in our DFT code, once with HSE06 and twice with dielectric-dependent PBE0, 6 runs (132 atoms): 370 to 1,791 s each on 16 vCPUs (AMD EPYC, Intel Xeon).", "melt and quench of the film with PET-MAD, 16 runs (166 atoms): 1,949 to 3,165 s each on 4 vCPUs (AMD EPYC).", "relaxation of the sheet on the film with PET-MAD and D3, 16 runs (202 atoms): 520 to 749 s each on 4 vCPUs (AMD EPYC).", "r²SCAN+rVV10 relaxation of the stack in our DFT code, 16 runs (202 atoms): 81 to 193 s each on 16 vCPUs (AMD EPYC, Intel Xeon)."]}